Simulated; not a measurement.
{"formula": "PbTe", "space_group": "Fm-3m", "property": "the elastic constants, and the bulk, shear and Young's moduli", "method": {"name": "small strains, starting from the crystal as relaxed in optB86b-vdW", "program": "VASP 6.6.1", "run_in": "optB86b-vdW", "as_run": ["VASP strained the relaxed crystal, in optB86b-vdW."], "in_general": "The cell is strained slightly along each independent direction, its atoms are relaxed, and the elastic constants are read from the stresses, in the ground state's own method and magnetic order. The moduli are Hill's means for a dense polycrystal at 0 K. They say how a perfect crystal gives at first, and nothing of when it yields or breaks. Our DFT code, VASP or ABINIT gives the forces and stresses, and our own scripts fit the constants to them. Outside our DFT code they also relax the atoms, and they correct VASP's stress for its cutoff."}, "notes": ["VASP strained the relaxed crystal, in optB86b-vdW."], "caution": "Some of these results are doubtful; see the notes after them.", "values": {"bulk_modulus_in_GPa": 42, "shear_modulus_in_GPa": 26, "Young's_modulus_in_GPa": 64}, "structure": {"cell": {"a": 6.505}, "sites": [["Pb", "4a", 0, 0, 0], ["Te", "4b", 0.5, 0.5, 0.5]], "relaxed_in": "optB86b-vdW", "starting_structure": "a measured one from the Crystallography Open Database"}, "notes_on_the_results": {"notes": ["Elastic constants in GPa (atoms relaxed under strains of about 1%): C₁₁ = 120, C₁₂ = 3.5, C₄₄ = 13.8.", "A polycrystal, by Hill's mean: bulk modulus 42.4 GPa, shear modulus 25.8 GPa, Young's modulus 64.3 GPa, Poisson's ratio 0.25. The crystal is so anisotropic that the mean is only a rough guide, since Reuss's and Voigt's bounds put the shear modulus between 19.9 and 31.6 GPa."]}, "run_times": {"this_calculation": ["The learned potential PET-OMat, finite-difference Hessian to precondition DFT's relaxation, 2 runs (2 atoms): 1 s each on 4 vCPUs (AMD EPYC).", "VASP, optB86b-vdW relaxation in a fixed cell for the elastic constants, 2 runs (2 atoms, 7×7×7 k-mesh, 1 step): 47 to 51 s each on 16 vCPUs (AMD EPYC).", "Together these used 26 vCPU-minutes."]}}